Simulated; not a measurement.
{"formula": "C14H15FO3S", "space_group": "P-1", "property": "relaxed structure and formation energy", "method": {"name": "r²SCAN+rVV10", "program": "dft", "known_error": "On molecular and organic crystals with hydrogen in our tests, none with a Hubbard U, it put 14 formation energies 0.1 eV per atom below their measured enthalpies, and made volumes 5% too small, on average. Its competing phases and elements may have used any of our builds. Put on one zero, their energies agreed within 0.13 meV per atom in nine of ten, but about one magnetic run in fifty ended in another state."}, "notes": ["The hull is built from a list of measured and predicted phases of these elements, in the same method. Most of those were relaxed by a learned potential and then loosely by DFT, which in a few left the potential's cell as it was.", "The formation energy leaves out zero-point energy, which matters with so much hydrogen.", "The cohesive energy is relative to free atoms, and not to free molecules.", "An organic compound can lie far above the hull and still keep, since its bonds change only over high barriers.", "The groups are judged by their atoms' distances, and leave out bonds to metals.", "A label such as C1 counts that element's sites, in the structure's order.", "The formation energy is relative to graphite, H₂ molecules, O₂ molecules, orthorhombic S₈ and F₂ molecules.", "Our list of phases has no other structure of this formula, so none was compared.", "In a crystal of molecules, the gap in r²SCAN+rVV10 was typically 35 to 45% narrower than by G₀W₀ in our tests."], "structure": {"cell": {"a": 8.215, "b": 9.19, "c": 9.514, "alpha": 91.39, "beta": 91.51, "gamma": 114.31}, "sites": [["C", "2i", 0.0211, 0.1006, 0.1914], ["C", "2i", 0.0105, 0.0652, 0.826], ["C", "2i", 0.0389, 0.6557, 0.1344], ["C", "2i", 0.1282, 0.3453, 0.8416], ["C", "2i", 0.1561, 0.9351, 0.1462], ["C", "2i", 0.1337, 0.814, 0.5805], ["C", "2i", 0.1601, 0.2105, 0.8207], ["C", "2i", 0.1892, 0.7997, 0.1268], ["C", "2i", 0.1988, 0.1856, 0.1712], ["C", "2i", 0.2268, 0.9823, 0.529], ["C", "2i", 0.2283, 0.7091, 0.5378], ["C", "2i", 0.3094, 0.359, 0.1775], ["C", "2i", 0.3715, 0.8102, 0.0983], ["C", "2i", 0.3902, 0.4215, 0.3228], ["H", "2i", -0.0059, 0.76, 0.5415], ["H", "2i", 0.0481, 0.5419, 0.1218], ["H", "2i", 0.1578, 0.0569, 0.5581], ["H", "2i", 0.1594, 0.5872, 0.5731], ["H", "2i", 0.2281, 0.4222, 0.146], ["H", "2i", 0.2319, 0.9795, 0.4143], ["H", "2i", 0.2342, 0.7047, 0.4232], ["H", "2i", 0.2924, 0.2182, 0.8012], ["H", "2i", 0.3641, 0.0392, 0.5726], ["H", "2i", 0.4062, 0.8459, -0.0094], ["H", "2i", 0.3653, 0.7584, 0.582], ["H", "2i", 0.3783, 0.6955, 0.1118], ["H", "2i", 0.4192, 0.3906, 0.1054], ["H", "2i", 0.4733, 0.8997, 0.1682], ["H", "2i", 0.4728, 0.3882, 0.5677], ["O", "2i", 0.2839, 0.0889, 0.1439], ["O", "2i", 0.3798, 0.3323, 0.4193], ["O", "2i", 0.4698, 0.5774, 0.3342], ["S", "2i", 0.1282, 0.8131, 0.7743], ["F", "2i", 0.2684, 0.491, 0.8405]], "relaxed_in": "r²SCAN+rVV10", "before_relaxation": {"source": "a measured one from the Crystallography Open Database", "space_group": "P-1", "cell": {"a": 8.436, "b": 9.277, "c": 9.796, "alpha": 91.4, "beta": 91.27, "gamma": 115.11}, "sites": [["C", "2i", 0.0099, 0.102, 0.1911], ["C", "2i", 0.022, 0.0633, 0.8278], ["C", "2i", 0.0235, 0.6606, 0.1331], ["C", "2i", 0.1403, 0.3411, 0.8512], ["C", "2i", 0.1417, 0.9382, 0.1542], ["C", "2i", 0.151, 0.8118, 0.5971], ["C", "2i", 0.1709, 0.208, 0.8311], ["C", "2i", 0.1728, 0.8035, 0.1352], ["C", "2i", 0.1847, 0.1868, 0.1811], ["C", "2i", 0.2333, 0.9753, 0.5408], ["C", "2i", 0.245, 0.7152, 0.5605], ["C", "2i", 0.2951, 0.3613, 0.1901], ["C", "2i", 0.3536, 0.8135, 0.1185], ["C", "2i", 0.383, 0.4208, 0.3286], ["H", "2i", 0.0284, 0.7565, 0.5581], ["H", "2i", 0.0336, 0.5629, 0.1209], ["H", "2i", 0.1652, 0.0344, 0.5663], ["H", "2i", 0.1925, 0.6132, 0.6055], ["H", "2i", 0.2211, 0.4172, 0.1678], ["H", "2i", 0.2351, 0.9665, 0.441], ["H", "2i", 0.2367, 0.696, 0.4612], ["H", "2i", 0.2852, 0.2141, 0.8203], ["H", "2i", 0.3535, 0.0318, 0.5783], ["H", "2i", 0.3614, 0.7717, 0.0272], ["H", "2i", 0.3683, 0.7722, 0.5904], ["H", "2i", 0.3778, 0.7503, 0.1878], ["H", "2i", 0.3861, 0.3885, 0.1208], ["H", "2i", 0.4396, 0.9248, 0.1295], ["H", "2i", 0.478, 0.398, 0.582], ["O", "2i", 0.2699, 0.0921, 0.1585], ["O", "2i", 0.3739, 0.3316, 0.4201], ["O", "2i", 0.4669, 0.5744, 0.3402], ["S", "2i", 0.1415, 0.8179, 0.7852], ["F", "2i", 0.2806, 0.4866, 0.8585]]}}, "values": {"formation_energy_eV_per_atom": -0.293, "energy_above_hull_meV_per_atom": 172, "cohesive_energy_eV_per_atom": 4.87, "band_gap_eV": 3.63, "gap_is_direct": false, "least_direct_gap_eV": 3.67, "density_g_per_cm3": 1.43, "volume_Å3_per_atom": 9.61, "magnetic_order": "none", "covalent_groups_of_non_metals_per_formula_unit": {"C14H15FO3S": 1}, "dimensions_of_bonding": 0, "is_polar": false, "nearest_neighbours_Å": {"H–O": 1.02, "C–H": 1.08, "C–O": 1.23, "C–C": 1.36, "C–F": 1.36, "C–S": 1.75}, "neighbours": {"C1": "2 C at 1.36 and 1.44 Å (106° apart) and 1 S at 1.75 Å", "C2 and C8": "3 C at 1.39 to 1.49 Å", "C3 and C7": "1 H at 1.08 Å and 2 C at 1.38 to 1.40 Å (C–C–C 115 to 121°)", "C4": "1 F at 1.36 Å and 2 C at 1.38 and 1.39 Å", "C5 and C9": "1 O at 1.36 to 1.37 Å and 2 C at 1.36 to 1.47 Å", "C6": "1 H at 1.09 Å, 2 C at 1.52 Å (C–C–C 112°) and 1 S at 1.85 Å", "C10, C11 and C13": "3 H at 1.09 Å and 1 C at 1.49 to 1.52 Å", "C12": "2 H at 1.09 Å (107° apart) and 2 C at 1.47 and 1.51 Å (C–C–C 113°)", "C14": "2 O at 1.23 and 1.31 Å (124° apart) and 1 C at 1.51 Å", "H1, H2, H3, H4, H5, H6, H7, H8, H9, H10, H11, H12, H13 and H14": "1 C at 1.08 to 1.09 Å", "H15": "1 O at 1.02 Å, facing 1 O at 1.56 Å (O–H···O 178°)", "O1": "2 C at 1.36 and 1.37 Å (106° apart)", "O2": "1 C at 1.23 Å", "O3": "1 H at 1.02 Å and 1 C at 1.31 Å", "S": "2 C at 1.75 and 1.85 Å (102° apart)", "F": "1 C at 1.36 Å"}, "lowest_mixture_of_other_formulas": [{"formula": "C", "share_of_atoms": 0.353}, {"formula": "CH4", "space_group": "I-43m", "share_of_atoms": 0.294, "formation_energy_eV_per_atom": -0.258, "structure_is_from": "the Materials Project"}, {"formula": "H2O", "space_group": "R-3", "share_of_atoms": 0.176, "formation_energy_eV_per_atom": -1.067, "structure_is_from": "the Materials Project"}, {"formula": "(H3O)F", "space_group": "Pnma", "share_of_atoms": 0.147, "formation_energy_eV_per_atom": -1.363, "structure_is_from": "the Materials Project"}, {"formula": "S", "share_of_atoms": 0.029}], "energy_above_that_mixture_meV_per_atom": 172}, "measured": ["Measured at 173 K: a = 8.436 Å, b = 9.277 Å, c = 9.796 Å, α = 91.40°, β = 91.27° and γ = 115.11° (Choi et al., Acta Crystallographica E, 2012; COD 2234312). The relaxed volume is 5.7% smaller. In the measured cell, the relaxed fractional coordinates put every atom but H within 0.26 Å of its measured place, and every H within 0.90 Å. A measured place of H is often rough, above all where it was found with X-rays, which hardly see H and put it too near the atom that it is bonded to."], "notes_on_the_results": {"notes": ["DFT reaches this structure both by itself and after a learned potential has taken the relaxation's first steps. No distortion of lower symmetry was looked for, except any that an order of spins or orbitals brings, so the crystal may be unstable against one.", "Its volume ends 6% smaller than in the measured structure from which it began. The calculation leaves out thermal and zero-point expansion.", "The strongest bonds, judged by their lengths, form separate C₁₄H₁₅O₃SF groups, and the shortest contact between those is H–O at 1.56 Å. Between atoms other than H it is O–O at 2.57 Å.", "No moments survive from a start with parallel spins.", "The band gap is indirect, from a point near k = (−0.15, 0.46, 0.25) to the zone-boundary point k = (0.5, 0, −0.5). The least direct gap lies at the zone-boundary point k = (0, 0.5, 0). Here k is in the reciprocal axes of the conventional cell."]}, "run_times": {"relaxation_and_ground_state": ["The learned potential PET-MAD, first guess at the structure, which DFT may not use (68 atoms): 42 s on 4 vCPUs (Intel Xeon).", "r²SCAN+rVV10 single point, 2 runs (68 atoms, 18 k-points, spin-polarised): 15 to 22 s each on 16 vCPUs (AMD EPYC).", "r²SCAN+rVV10 relaxation, 4 runs (68 atoms): from 14 s (3×3×3 k-mesh, 2 steps) to 58 s (18 k-points, 20 steps) on 16 vCPUs (AMD EPYC), summing to 2.2 min.", "r²SCAN+rVV10 single point with band energies, 2 runs (68 atoms, 3×3×3 k-mesh): 29 s (bands at 59 k-points) and 39 s (bands at 108 k-points) on 16 vCPUs (AMD EPYC).", "Together these used 67 vCPU-minutes."]}}